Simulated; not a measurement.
{"formula": "Sr2Pt2O7", "space_group": "Fd-3m", "property": "magnetocrystalline anisotropy and orbital moments", "method": {"name": "r²SCAN with spin–orbit coupling, by second variation with a local stand-in for r²SCAN's exchange–correlation kernel in the spins' response", "program": "dft", "known_error": "On 20 ferromagnetic metals in our tests, given their measured structures and orders, it had the measured easy direction for 15 and the anisotropy constant within a factor of two for 10, but another order can reverse its sign."}, "notes": ["These values belong to the calculated collinear order, which may well not be the real one, and another order would have others.", "The finest k-mesh has 1,000 points, with 160 empty bands and a smearing of 0.1 eV.", "An element's sites are numbered as they come in the structure.", "The remaining notes are on the crystal's structure and ground state.", "Without a U, r²SCAN can turn an insulating oxide or halide with moments into a metal.", "r²SCAN can give a metal moments that are too large, or that the real one lacks, and can choose the wrong order."], "caution": "The crystal's structure or ground state is in some doubt; see the notes after the results.", "structure": {"origin_choice": 2, "cell": {"a": 10.481}, "sites": [["Sr", "16c", 0, 0, 0], ["Pt", "16d", 0.5, 0.5, 0.5], ["O", "8a", 0.125, 0.125, 0.125], ["O", "48f", 0.4268, 0.125, 0.125]], "relaxed_in": "r²SCAN", "starting_structure": "a calculated one from the Alexandria database"}, "values": {"anisotropy_constant_MJ_per_m3": null}, "ground_state": {"method": "r²SCAN", "program": "dft", "energy_above_hull_meV_per_atom": 64, "magnetic_order": "ferromagnetic"}, "notes_on_the_results": {"notes": ["None of the figures below is given as a value, since it is an oxide or a halide that comes out as a metal, which is often false and then spoils the anisotropy.", "Spin–orbit coupling is added to the collinear state by second variation. In r²SCAN the spin moments within atomic spheres are Sr 0.05 and 0.01; Pt 0.28; O1 0.40; O2 0.13 μB. The net spin moment gives μ₀M = 0.16 T. The magnetic atoms are taken to be those of Pt.", "The spins come out lying in the plane at right angles to [1 −1 −1]. Along [1 −1 −1] they cost 0.065 meV per magnetic atom more, so K = −0.146 MJ/m³, to within about 0.151 from the k-points and their smearing. The order has less symmetry than the crystal, and these directions are for one of its domains.", "Orbital moments within atomic spheres, in second variation, with the spins along [1 −1 −1] and then along [110], and positive where parallel to the atom's spin: Sr 0.000 and 0.003; Pt 0.064 and 0.065; O1 −0.001 and −0.005; O2 0.011 and 0.011 μB.", "The remaining notes are on the crystal's structure and ground state.", "A distortion to a lower symmetry shifts atoms by up to 0.08 Å, which is averaged out in the structure that is given.", "Spin–orbit coupling takes the ground state's density of states at the Fermi level from 0.22 to 0.45 per eV per atom."]}, "run_times": {"this_property": ["r²SCAN single point with force-theorem magnetic anisotropy, 2 runs (22 atoms, 5×5×5 k-mesh, spin-polarised): 45 s and 88 s (10×10×10 k-mesh for the non-self-consistent bands) on 16 vCPUs (AMD EPYC).", "pymatgen, Ewald sums of magnetic dipoles: 1 s on 4 vCPUs (AMD EPYC).", "Together these used 36 vCPU-minutes."]}}